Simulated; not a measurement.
{"formula": "MnSe3O9", "space_group": "Cc", "property": "band gap", "method": {"name": "HSE06, without phonons or spin–orbit coupling", "program": "dft", "known_error": "In our tests on eight chalcogenides of divalent manganese, HSE06 missed the measured gap by 0.3 eV on average, and was about 1 eV too narrow in the one oxide."}, "notes": ["Whether the gap is direct is judged in the zone of the magnetic cell, which is twice as large as the crystal's primitive cell and folds its bands.", "Excitations within a partly filled d shell can absorb light far below this gap.", "The remaining notes are on the crystal's structure and ground state.", "r²SCAN+U can choose the wrong magnetic order, or give one to a crystal that really has none."], "structure": {"cell": {"a": 13.895, "b": 7.491, "c": 9.715, "beta": 125.8}, "sites": [["Mn", "4a", 0, 0.1983, 0], ["Se", "4a", 0.1374, 0.4302, 0.8209], ["Se", "4a", 0.2675, 0.0062, 0.7844], ["Se", "4a", 0.3542, 0.3526, 0.7009], ["O", "4a", 0.0486, 0.3294, 0.8536], ["O", "4a", 0.0577, 0.4294, 0.1656], ["O", "4a", 0.1357, -0.0028, 0.1055], ["O", "4a", 0.2138, 0.3748, 0.537], ["O", "4a", 0.2773, 0.1175, 0.9327], ["O", "4a", 0.3263, 0.1913, 0.3306], ["O", "4a", 0.3645, 0.1211, 0.7422], ["O", "4a", 0.383, 0.4584, 0.8662], ["O", "4a", 0.4528, 0.3901, 0.6667]], "relaxed_in": "r²SCAN+U (U = 1.7 eV on Mn)", "starting_structure": "a calculated one from the Alexandria database"}, "values": {"band_gap_eV": 3.24, "gap_type": "direct", "least_direct_gap_eV": 3.24, "sizes_of_the_largest_moments_within_atomic_spheres_μB": {"Mn": 4.26}}, "ground_state": {"method": "r²SCAN+U", "program": "dft", "energy_above_hull_meV_per_atom": 116, "band_gap_eV": 2.24, "magnetic_order": "antiferromagnetic"}, "run_times": {"this_property": ["HSE06 single point with band energies (52 atoms, 8 k-points, bands at 4 k-points, spin-polarised): 2.4 min on 32 vCPUs (AMD EPYC)."]}}